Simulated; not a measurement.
{"formula": "CdMn3I8", "space_group": "R-3m", "property": "electric field gradients and quadrupole couplings", "method": {"name": "r²SCAN+U+rVV10 (U = 1.7 eV on Mn)", "program": "dft", "known_error": "These runs use the DFT code's usual PAW data, as the ground state did."}, "notes": ["The gradients are for atoms at rest. Vzz is the tensor's principal value of largest size. A coupling is the size of eQVzz/h, for the isotope's tabulated quadrupole moment Q (Stone, IAEA, INDC(NDS)-0833, 2021). A site's number counts its element's sites in the structure's order.", "Spin–orbit coupling is left out, which can move the gradients at and beside I. In our tests it moved some heavy elements' by next to nothing, and Bi's in Bi₂Se₃ by over half.", "The gradients are those of the magnetic state, whose order, uneven filling of the orbitals or slight distortion can give a site a gradient or an asymmetry that the structure's symmetry forbids. Where it makes a site's atoms differ, the largest is given. An NQR line leaves out the hyperfine field of that order, which would split it.", "The remaining notes are on the crystal's structure and ground state.", "In our tests on five chlorides and bromides, the gap in r²SCAN with a U was up to 1.5 eV too narrow.", "With spin–orbit coupling a gap in r²SCAN+U+rVV10 is usually too narrow, so it needn't be nearer the real one than the gap without.", "r²SCAN+U+rVV10 can choose the wrong magnetic order, or give one to a crystal that really has none."], "caution": "The crystal's structure or ground state is in some doubt; see the notes after the results.", "structure": {"cell": {"a": 8.344, "c": 20.62}, "sites": [["Cd", "3a", 0, 0, 0], ["Mn", "9e", 0.5, 0, 0], ["I", "6c", 0, 0, 0.2526], ["I", "18h", 0.1635, 0.8365, 0.5849]], "relaxed_in": "r²SCAN+U+rVV10 (U = 1.7 eV on Mn)", "starting_structure": "a calculated one from the Alexandria database"}, "values": {"sites": {"Cd": {"Vzz_1e21_V_per_m2": 0.101, "asymmetry": 0.0}, "Mn": {"Vzz_1e21_V_per_m2": -0.2, "asymmetry": 0.06, "isotope": "55Mn", "quadrupole_coupling_size_MHz": 1.6, "highest_NQR_line_MHz": 0.48}, "I1": {"Vzz_1e21_V_per_m2": -5.49, "asymmetry": 0.0, "Vzz_axis": "along c", "isotope": "127I", "quadrupole_coupling_size_MHz": 91.3, "highest_NQR_line_MHz": 27.4}, "I2": {"Vzz_1e21_V_per_m2": -5.27, "asymmetry": 0.5, "Vzz_axis": "at 48° to its shortest bond (to Mn)", "isotope": "127I", "quadrupole_coupling_size_MHz": 87.6, "highest_NQR_line_MHz": 25.2}}}, "ground_state": {"method": "r²SCAN+U+rVV10", "program": "dft", "energy_above_hull_meV_per_atom": 2, "magnetic_order": "antiferromagnetic"}, "notes_on_the_results": {"notes": ["By Löwdin's projections in the DFT code, I1's p orbital along the axis of Vzz holds 1.86 electrons, and the two across it 1.83 each on average; I2's p orbital along the axis of Vzz holds 1.86 electrons, and the two across it 1.83 each on average. These counts move charge from anions to cations, so they compare only between sites with like neighbours, and to about 0.03 electron. In our tests an imbalance of under 0.2 electron followed the gradient poorly.", "The remaining notes are on the crystal's structure and ground state.", "The crystal's relaxation began in space group C2/m with 12 atoms in the primitive cell, and ended within 0.03 Å of the higher symmetry of space group R-3m.", "The ground state's band edges weren't searched for again with spin–orbit coupling, so its gap with that may be too wide."]}, "run_times": {"this_property": ["r²SCAN+U+rVV10 single point with electric field gradients (24 atoms, 60 k-points, spin-polarised): 81 s on 16 vCPUs (Intel Xeon).", "r²SCAN+U+rVV10 single point (24 atoms, 60 k-points, spin-polarised): 1.8 min on 16 vCPUs (Intel Xeon).", "Together these used 50 vCPU-minutes."]}}